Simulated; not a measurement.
{"formula": "CaTiGeO5", "space_group": "C2/c", "property": "lattice thermal conductivity", "of": {"temperature_K": 300}, "method": {"name": "harmonic phonons by finite displacements in r²SCAN", "program": "Our DFT code for the forces and phonopy 4.13 for the interpolation, with our own scripts for the force constants and sums", "known_error": "In our tests of r²SCAN, 11 of 136 crystals with a measured structure had an imaginary mode, and in 7 crystals whose lowest mode was at 20i to 73i cm⁻¹, VASP's lay within 9 cm⁻¹ of it."}, "notes": ["The remaining notes are on the crystal's structure and ground state.", "In a wide-gap oxide of Ti, V, Nb, Ta, Mo or W, the gap in r²SCAN is typically 0 to 15% below the measured edge of absorption, by our tests."], "caution": "Some of these results are doubtful; see the notes after them.", "values": {"conductivity_W_per_m_K": null}, "structure": {"cell": {"a": 6.67, "b": 8.881, "c": 7.133, "beta": 113.68}, "sites": [["Ca", "4e", 0, 0.3256, 0.25], ["Ti", "4a", 0, 0, 0], ["Ge", "4e", 0, 0.6815, 0.25], ["O", "4e", 0, 0.0669, 0.25], ["O", "8f", 0.1055, 0.2088, 0.6065], ["O", "8f", 0.1902, 0.4424, 0.921]], "relaxed_in": "r²SCAN", "starting_structure": "a calculated one from the Materials Project"}, "ground_state": {"method": "r²SCAN", "program": "our DFT code", "energy_above_hull_meV_per_atom": 0, "magnetic_order": "none"}, "notes_on_the_results": {"notes": ["No conductivity was calculated, since the Boltzmann equation needs every phonon to be real.", "There are imaginary modes at 3 of the 6 wavevectors that were calculated. The lowest calculated mode is 89i cm⁻¹ at Γ. It has 77% of its kinetic energy on Ti and 16% on O, and moves the atoms mostly along c. Ti moves furthest. So the crystal would distort at 0 K, unless zero-point motion prevents it. Heat can make such a structure stable, which harmonic phonons can't show."]}, "run_times": {"this_property": ["Our DFT code, r²SCAN single point, 31 runs (16 atoms, 96 k-points): 16 to 42 s each on 4 vCPUs (AMD EPYC), summing to 14 min.", "Our DFT code, r²SCAN single point, 92 runs (32 atoms, 48 k-points): 12 to 30 s each on 16 vCPUs, summing to 31 min.", "Our DFT code, r²SCAN DFPT permittivity and Born charges with their ground state (16 atoms, 48 k-points, further k-points of its own for the field's response): 25 s on 16 vCPUs (AMD EPYC).", "phonopy, phonon spectrum and thermal properties from given force constants (16 atoms): 5 s on 4 vCPUs (AMD EPYC).", "phonopy, phonon density of states from given force constants (16 atoms): 3 s on 4 vCPUs (AMD EPYC).", "Together these used 9.3 vCPU-hours."]}}